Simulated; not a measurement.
{"formula": "Fe3Ni", "space_group": "P2/m", "property": "plasma frequency and Fermi velocity", "method": {"name": "r²SCAN", "program": "The DFT code and BoltzTraP2 26.3.1", "known_error": "In our tests on 28 metals, its plasma frequencies missed the measured ones by 13% in the median and were mostly too high, most of all in the magnets Fe and FeSn, at 1.7 and 2.6 times the measured."}, "notes": ["BoltzTraP2 interpolated the bands from 1180 irreducible k-points. The sums over the Fermi surface are at 300 K, without spin–orbit coupling. The plasma frequency is Drude's, unscreened. All electrons are taken to have one mean free path λ, which isn't calculated. Correlations that make electrons heavier are left out.", "These are the figures of the magnetic order that is given, and can change much with that order.", "The remaining notes are on the crystal's structure and ground state.", "r²SCAN puts the magnetic metals Cr, Fe and Co too low in energy beside many of their compounds, so one that has been made can seem unstable, most of all where that element is among its competing phases.", "r²SCAN can give a metal moments that are too large, or that the real one lacks, and can choose the wrong order."], "structure": {"cell": {"a": 2.466, "b": 4.026, "c": 4.713, "beta": 100.17}, "sites": [["Fe", "1a", 0, 0, 0], ["Fe", "2n", 0.2473, 0.5, 0.7519], ["Ni", "1g", 0.5, 0, 0.5]], "relaxed_in": "r²SCAN", "starting_structure": "a calculated one from the Alexandria database"}, "values": {"plasma_frequency_eV": 6.64, "rms_fermi_velocity_1e5_m_per_s": 5.78, "resistivity_times_mean_free_path_1e-16_ohm_m2": 8.38, "lowest_plasma_frequency_eV": 6.13, "highest_plasma_frequency_eV": 7.23, "resistivity_times_mean_free_path_along_best_axis_1e-16_ohm_m2": 6.05, "resistivity_times_mean_free_path_along_worst_axis_1e-16_ohm_m2": 11.3, "spin_polarisation_of_current_percent": 64}, "ground_state": {"method": "r²SCAN", "program": "dft", "energy_above_hull_meV_per_atom": 28, "magnetic_order": "ferromagnetic"}, "notes_on_the_results": {"notes": ["The plasma frequency is 7.23 eV along a, 6.51 along b and 6.13 normal to the ab plane, with a root mean square of 6.64.", "The resistivity times λ is 6.05 × 10⁻¹⁶ Ω m² along a, 9.60 along b and 11.3 normal to the ab plane, with a harmonic mean of 8.38.", "The mean plasma frequency is 6.01 eV for the majority spin and 2.82 eV for the minority spin, which add in squares. In these sums the two spins have 0.13 and 0.45 states per eV and atom, with root-mean-square velocities of 11.0 and 2.78 × 10⁵ m/s. With one relaxation time, the current's spin polarisation is 64%, in favour of the majority spin."]}, "run_times": {"this_property": ["r²SCAN single point with band energies, 4 runs (4 atoms, 4,620 k-points, spin-polarised): from 23 s (bands at 590 k-points) to 30 s (bands at 450 k-points) on 16 vCPUs (AMD EPYC), summing to 1.8 min.", "BoltzTraP2, band interpolation and Boltzmann transport, 2 runs (4 atoms, 9 bands): 20 s (450 irreducible k-points) and 25 s (1,180 irreducible k-points) on 4 vCPUs (AMD EPYC).", "Together these used 32 vCPU-minutes."]}}